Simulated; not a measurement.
{"formula": "Y3Co2Ge4", "space_group": "C2/m", "property": "surface energy and work function", "of": {"face": "(0 0 1)", "terminations": ["half a plane of Ge, with Y at 0.61 Å beneath it as cut", "half a plane of Ge, with Y at 1.75 Å beneath it as cut"]}, "method": {"name": "r²SCAN on a slab", "program": "dft", "known_error": "In our r²SCAN tests on four faces of Fe and Ni, work functions were 0.25 to 1.0 eV too low, and Fe's mean surface energy matched measurement; other magnets' are untested."}, "notes": ["The slab was started in the crystal's magnetic order, and no other was tried at the face.", "The surface stress is rough: in our test on one face of a metal, it went from 0.8 to 1.9 N/m with the mesh and the thickness.", "The moments are sizes, for each element's outermost atoms, however deep those lie. Each is within a sphere whose radius is about 0.4 of its atom's shortest bond, so a change in that bond at the face changes the value by that alone.", "The cut leaves half of one plane on each side, and a face that ends in a whole plane can have very different values.", "The cut breaks 22.6 Y–Ge (2.97 to 3.34 Å), 4.5 Ge–Ge (2.71 Å) and 2.3 Co–Ge (2.39 Å) bonds per nm², for the two new faces together.", "The slab's two sides differ, so its energy and stress are their means, and any pair of numbers is in the order of the terminations.", "The slab is bare and stoichiometric. A learned potential (PET-OMat) chose its cut and starting positions, from which r²SCAN relaxed it, with its middle held. A reconstruction may have been missed, and no other thickness was tried.", "The remaining notes are on the crystal's structure and ground state.", "r²SCAN puts the magnetic metals Cr, Fe and Co too low in energy beside many of their compounds, so one that has been made can seem unstable, most of all where that element is among its competing phases.", "r²SCAN can give a metal moments that are too large, or that the real one lacks, and can choose the wrong order."], "caution": "Some of these results are doubtful; see the notes after them.", "structure": {"cell": {"a": 10.63, "b": 4.159, "c": 8.05, "beta": 107.89}, "sites": [["Y", "2a", 0, 0, 0], ["Y", "4i", 0.3753, 0, 0.3081], ["Co", "4i", 0.3111, 0, 0.6339], ["Ge", "4i", 0.098, 0, 0.4007], ["Ge", "4i", 0.29, 0, 0.9206]], "relaxed_in": "r²SCAN", "starting_structure": "a calculated one from the Materials Project", "slab": {"atoms": 72, "thickness_A": 15.3, "surface_cell": {"a": 5.71, "b": 15.5, "gamma": 88.7}}}, "values": {"mean_surface_energy_J_per_m2": 1.23, "work_function_eV": [3.6, 3.65], "mean_tensile_surface_stress_averaged_over_directions_N_per_m": 1.5, "outer_atoms_move_out_from_slab_middle_A": [{"Ge": 0.05}, {"Ge": -0.31}], "moment_within_spheres_of_topmost_atoms_μB": [{"Co": 1.27}, {"Co": 1.08}], "their_moment_within_spheres_in_the_crystal_μB": [{"Co": 1.21}, {"Co": 1.21}]}, "ground_state": {"method": "r²SCAN", "program": "dft", "energy_above_hull_meV_per_atom": 19, "magnetic_order": "antiferromagnetic"}, "notes_on_the_results": {"notes": ["Relaxing forms new Ge–Ge bonds of 2.56 Å in place of severed ones.", "It moves Ge atoms by up to 1.9 Å, so the values are of a face that has rearranged, and may no longer end as it was cut.", "Another cut of this face gives 1.19 J/m², as the mean of its two sides."]}, "run_times": {"this_property": ["The learned potential PET-OMat, first guess at the structure, which DFT may not use (18 atoms): 10 s on 4 vCPUs (AMD EPYC).", "The learned potential PET-OMat, screening and relaxations of candidate slabs, 3 runs (at most 96 atoms): from 36 s (1 face) to 5.9 min (17 faces) on 16 vCPUs (AMD EPYC), summing to 7.2 min.", "r²SCAN relaxation in a fixed cell, 4 runs (spin-polarised, cell with vacuum): from 2.1 min (36 atoms, 35 k-points, 5 steps) to 12 min (54 atoms, 25 k-points, 6 steps) on 16 vCPUs (AMD EPYC), summing to 27 min.", "r²SCAN relaxation in a fixed cell (72 atoms, 21 k-points, spin-polarised, cell with vacuum, 6 steps): 11 min on 32 vCPUs (AMD EPYC).", "r²SCAN single point, 8 runs (spin-polarised): from 1.8 min (18 atoms, 637 k-points) to 11 min (54 atoms, 49 k-points, cell with vacuum) on 16 vCPUs (AMD EPYC), summing to 48 min.", "r²SCAN single point (72 atoms, 40 k-points, spin-polarised, cell with vacuum): 7.8 min on 32 vCPUs (AMD EPYC).", "Together these used 32 vCPU-hours.", "These runs were for 5 cuts of its faces together."]}}